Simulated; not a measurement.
{"formula": "SrSc2Pt3", "space_group": "P4/mmm", "property": "Bader charges", "method": {"name": "r²SCAN, with Bader's analysis of the density", "program": "our DFT code", "known_error": "In our tests on over 100 crystals, our DFT code's and VASP's mean charges of an element differed by 0.01 e in the median, and by about 0.3 e at most, in perchlorates, where our DFT code's match a calculation with all the electrons."}, "notes": ["A Bader charge is not an oxidation state: in a salt it's usually smaller, and in an alloy it also counts how the atoms share the space.", "Our own script averages the atoms' charges, and gives any maximum of the density on a bond between two like atoms of a non-metal or metalloid to those atoms.", "Electrons between the atoms, as in an electride, count as an atom's unless the density has a maximum there.", "The values leave out spin–orbit coupling."], "values": {"mean_charges_e": {"Sr": 1.31, "Sc": 1.68, "Pt": -1.56}, "mean_basin_volumes_Å3": {"Sr": 17.9, "Sc": 10.0, "Pt": 27.0}}, "structure": {"cell": {"a": 3.356, "c": 10.563}, "sites": [["Sr", "1a", 0, 0, 0], ["Sc", "2g", 0, 0, 0.3448], ["Pt", "1d", 0.5, 0.5, 0.5], ["Pt", "2h", 0.5, 0.5, 0.213]], "relaxed_in": "r²SCAN", "starting_structure": "a calculated one from the Alexandria database"}, "ground_state": {"method": "r²SCAN", "program": "our DFT code", "energy_above_hull_meV_per_atom": 26, "magnetic_order": "none"}, "run_times": {"this_property": ["Our DFT code, r²SCAN single point with Bader charges (6 atoms, 726 k-points): 14 s on 4 vCPUs (AMD EPYC)."]}}